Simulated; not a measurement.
{"formula": "SrIn2Sn6", "space_group": "Cmmm", "property": "optical response and colour of a metal", "method": {"name": "r²SCAN", "program": "dft", "known_error": "In our tests on 21 metals, its reflectance near 633 nm missed the measured one by 4 percentage points in the median, but by 19 to 28 in copper, TiN and AuAl₂, and in an earlier test by 38 in VN."}, "notes": ["The spectrum is that of independent particles, without local fields or spin–orbit coupling. The free electrons' damping isn't calculated, but taken as 0.1 eV. The transitions between bands are smeared by 0.1 eV, and their lifetimes, which would smooth peaks and dips, are left out.", "A reflectance is a flat surface's at normal incidence, and the colour is that of its mirror reflection in daylight. They and ε are means over polarisations. The film is free-standing and has that mean ε, and the sunlight is AM1.5G. The sphere is far smaller than the wavelength, and a value for a range is a mean over photon energy.", "The lowest plasmon is taken as the first energy at which ε₁ rises through zero with an ε₂ under 2, or under 5 if that zero is sharp. The strongest peak of energy loss can lie far higher. Over 8 eV ε₁ often grazes zero, so the plasmon can be many eV wide, and another zero could have counted. Its energy hasn't been tested against measurement.", "The remaining notes are on the crystal's structure and ground state.", "r²SCAN puts grey tin, the reference for Sn, about 0.1 eV per atom too far below white tin, the metal (against the real difference in Mehl et al., arXiv:2010.07168). So a metal's formation energy can be about 0.1 eV too high for each Sn atom, as our fit to measured intermetallics also finds, with a wide scatter. That changes its energy above the hull only where elemental Sn is a competing phase."], "structure": {"cell": {"a": 11.213, "b": 13.836, "c": 3.297}, "sites": [["Sr", "2a", 0, 0, 0], ["In", "4i", 0, 0.3686, 0], ["Sn", "4h", 0.2943, 0, 0.5], ["Sn", "8q", 0.1447, 0.1878, 0.5]], "relaxed_in": "r²SCAN", "starting_structure": "a calculated one from the Alexandria database"}, "values": {"unscreened_plasma_energy_of_free_electrons_eV": 5.6, "least_unscreened_plasma_energy_over_polarisations_eV": 4.54, "polarisation_of_plasmon_and_onset": "along c", "lowest_plasmon_eV": 12.33, "interband_onset_eV": null, "reflectance_percent": {"450 nm": 77, "550 nm": 79, "633 nm": 78, "650 nm": 78}, "permittivity_at_633_nm": {"ε1": -24, "ε2": 24}, "interband_ε2": {"0.5 eV": 178, "0.75 eV": 118, "1 eV": 80, "1.25 eV": 50, "1.5 eV": 37, "2 eV": 23, "3 eV": 9.9, "5 eV": 2.9}, "plasmonic_quality_−ε1/ε2_at_633_nm": 1.0, "colour_CIELAB": {"L*": 91, "a*": -1, "b*": 1, "C*": 1}, "sunlight_absorbed_by_an_opaque_piece_percent": 20, "daylight_through_a_10_nm_film_percent": 15, "width_of_hyperbolic_range_eV": 0.0, "absorption_of_a_small_sphere_in_water_um2_per_um3": {"400 to 700 nm": 8.6, "700 to 1350 nm": 1.9}, "mean_interband_ε2_from_800_to_2500_nm": 86}, "ground_state": {"method": "r²SCAN", "program": "dft", "energy_above_hull_meV_per_atom": 167, "magnetic_order": "none"}, "notes_on_the_results": {"notes": ["The free electrons' plasma energy is 5.60 eV (4.6 along a, 4.5 along b and 7.2 along c). The plasmon is given for light polarised along c, where the crystal conducts best. With the transitions between bands, the lowest plasmon lies at 12.33 eV, where that polarisation's ε₁ rises through zero and ε₂, with the free electrons' part, is 0.25.", "For light polarised along c, the ε₂ of the transitions between bands is already over 1 at 0.3 eV, the lowest energy that is looked at, so no onset is given. A clear window, in which it stays under 1 just above the plasmon, is looked for only where the plasmon lies under 5 eV.", "At 633 nm, depending on the polarisation, it reflects 77% along a, 74% along b and 83% along c, a contrast of 9 points.", "The absorption of a small sphere of it in water has no strong, clear peak between 0.5 and 5 eV, but rises to 113 μm² per μm³ by 5 eV. The sphere's plasmon needs ε₁ near −3.5 and a small ε₂."]}, "run_times": {"this_property": ["r²SCAN single point with independent-particle optics (9 atoms, 224 k-points, 112-point k-mesh for the optics, 139 bands, k·p interpolation between the k-points): 2.6 min on 4 vCPUs (Intel Xeon)."]}}